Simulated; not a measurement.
{"formula": "Cs2KSb", "space_group": "P6_3/mmc", "property": "effective masses", "method": {"name": "r²SCAN+rVV10 without spin–orbit coupling or phonons, as the bare bands' conductivity masses, averaged over each edge's carriers at 300 K", "program": "The DFT code and BoltzTraP2 26.3.1", "known_error": "In our tests against HSE06 with spin–orbit coupling, r²SCAN's mean masses were 8% off for the electrons of 12 semiconductors and 13% off for the holes of nine, which were mostly too light."}, "notes": ["The distance to the next band is the least at one k-point, among the states within 0.1 eV of the edge.", "Spin–orbit coupling on its heavy atoms can change the masses markedly.", "The remaining notes are on the crystal's structure and ground state.", "Without spin–orbit coupling, a narrow gap in r²SCAN+rVV10 of a compound of Sb, Te, Hg or Tl can be too wide as well as too narrow."], "values": {"electron_mass_mₑ": 0.22, "electron_density_of_states_mass_mₑ": 0.21, "effective_density_of_conduction_states_at_300_K_per_cm3": 2.4e+18, "conduction_bottom_at": "Γ", "distance_to_the_next_conduction_band_eV": 1.46, "hole_mass_mₑ": 1.9, "hole_density_of_states_mass_mₑ": 4.0, "effective_density_of_valence_states_at_300_K_per_cm3": 2e+20, "valence_top_at": "M", "distance_to_the_next_valence_band_eV": 0.0}, "structure": {"cell": {"a": 6.186, "c": 11.891}, "sites": [["Cs", "4f", "1/3", "2/3", 0.5846], ["K", "2b", 0, 0, 0.25], ["Sb", "2c", "1/3", "2/3", 0.25]], "relaxed_in": "r²SCAN+rVV10", "starting_structure": "a calculated one, made by putting other elements into a structure from the Materials Project or the Crystallography Open Database and relaxing it with the learned potential PET-OMat"}, "ground_state": {"method": "r²SCAN+rVV10", "program": "dft", "energy_above_hull_meV_per_atom": 13, "magnetic_order": "none"}, "run_times": {"this_property": ["r²SCAN+rVV10 single point with band energies, 2 runs (8 atoms, 75 k-points): 9 s (bands at 13 k-points) and 18 s (bands at 24 k-points) on 4 vCPUs (Intel Xeon).", "r²SCAN+rVV10 single point with band energies, 4 runs (8 atoms, 75 k-points): from 9 s (bands at 104 k-points) to 18 s (bands at 320 k-points) on 16 vCPUs (Intel Xeon), summing to 57 s.", "BoltzTraP2, band interpolation and Boltzmann transport (8 atoms, 6 bands, 230 irreducible k-points): 11 s on 4 vCPUs (Intel Xeon).", "Together these used 18 vCPU-minutes."]}}